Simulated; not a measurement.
{"formula": "BN0.875P0.125", "space_group": "P6_3/mmc", "property": "random alloy", "of": {"alloy": "BN1-xPx", "x": 0.125}, "method": {"name": "r²SCAN+rVV10 on a special quasirandom cell of 112 atoms, at 0 K and without the entropy of mixing; the gap is HSE06's without spin–orbit coupling, self-consistent on one k-point, plus what a dense mesh adds in the end members, and with degenerate band edges averaged", "program": "The DFT code, and icet 4.0 for the arrangement"}, "notes": ["The distances are means over each shared site's 3 nearest atoms in the structure that is given, and leave out any bond that the cell has formed since.", "Our list of phases has no other structure of this formula, so none was compared.", "Coordinates of k are in the reciprocal axes of the conventional cell."], "caution": "Some of these results are doubtful; see the notes after them.", "values": {"band_gap_eV": 4.47, "band_gap_with_spin_orbit_eV": 4.47, "gap_type": null, "bowing_at_this_x_eV": null, "end_members_gaps_in_this_structure_eV": {"BN": 5.52, "BP": 1.17}, "mixing_energy_meV_per_atom": 114.3, "interaction_parameter_eV_per_shared_site": 2.09, "formation_energy_eV_per_atom": -1.125, "density_g_per_cm3": 1.92, "volume_Å3_per_atom": 11.63, "volume_above_vegards_law_percent": 19.7, "mean_lengths_of_the_given_structures_bonds_Å": {"B–N": 1.45, "B–P": 1.88}}, "structure": {"cell": {"a": 2.514, "c": 8.511}, "sites": [["B", "2b", 0, 1, 0.25], [{"N": 0.875, "P": 0.125}, "2d", "1/3", "2/3", 0.75]], "relaxed_in": "r²SCAN+rVV10", "starting_structure": "one between the relaxed BN and BP, both begun in the structure of BN, which is a measured one from the Crystallography Open Database"}, "ground_state": {"method": "r²SCAN+rVV10", "program": "dft", "energy_above_hull_meV_per_atom": 170}, "notes_on_the_results": {"notes": ["The cell didn't keep the structure that is given, since its atoms moved up to 1.7 Å from their sites, so its values are those of a distorted form.", "The valence top has only 6% of its weight near k = (0.3, 0.3, 0) and the conduction bottom has only 13% of its weight at M. So the gap is neither direct nor indirect, and may be that of an impurity level within BN's gap.", "The bowing has no value, since a band edge is unlike the end members'. Taken as they stand, the gaps would give 4.64 eV.", "Among measured and predicted phases the hull is of BN (P6_3/mmc) and BP (F-43m), and lies 56 meV per atom below the end members in this structure, from which the mixing energy is taken.", "The structure is the supercell's average, in BN's symmetry, and the atoms lie up to 1.70 Å from its sites. A learned potential took the relaxation's first steps, and DFT finished it.", "The formation energy is relative to α-rhombohedral B, N₂ molecules and black P (measured enthalpies usually start from red P or else from white P, which lies higher)."], "on_the_method": {"known_error": "In our tests on crystals other than halides to which it gave 4 to 6 eV, HSE06 missed 14 measured band gaps by 0.4 eV on average, nearly always too narrow, and 28 edges of absorption by as much, either way."}}, "run_times": {"this_property": ["r²SCAN+rVV10 single point, 4 runs (4 atoms): from 3 s (224 k-points) to 5 s (147 k-points, spin-polarised) on 4 vCPUs, summing to 16 s.", "r²SCAN+rVV10 relaxation, 5 runs (4 atoms): from 6 s (324 k-points, 2 steps) to 31 s (324 k-points, 10 steps) on 4 vCPUs, summing to 58 s.", "r²SCAN+rVV10 relaxation (112 atoms, 2×2×2 k-mesh, 7 steps): 60 s on 16 vCPUs (AMD EPYC).", "r²SCAN+rVV10 single point with band energies, 11 runs (4 atoms): from 4 s (324 k-points, bands at 38 k-points) to 7 s (400 k-points, bands at 71 k-points) on 4 vCPUs, summing to 54 s.", "r²SCAN+rVV10 single point with band energies (112 atoms, 1 k-point, bands at 51 k-points): 2.9 min on 16 vCPUs (AMD EPYC).", "The learned potential PET-MAD, first guess at the structure, which DFT may not use (4 atoms): 22 s on 4 vCPUs (AMD EPYC).", "The learned potential PET-MAD, relaxations of the shaken end members, with the choice of their supercell (112 atoms): 2.1 min on 4 vCPUs (AMD EPYC).", "HSE06 single point with band energies, 4 runs (4 atoms, bands at 8 k-points): from 4 s (192 k-points) to 9 s (324 k-points) on 16 vCPUs (Intel Xeon), summing to 24 s.", "icet and the learned potential PET-MAD, search for a special quasirandom structure, and its relaxation to start DFT from (112 atoms): 2.9 min on 4 vCPUs (Intel Xeon).", "r²SCAN+rVV10+SOC single point with band energies, 2 runs (4 atoms, 28 k-points, bands at 8 k-points): 5 to 6 s each on 4 vCPUs (Intel Xeon).", "HSE06 single point with unfolded bands (112 atoms, 1 k-point, bands at 7 k-points): 13 min on 16 vCPUs (AMD EPYC).", "Together these used 5.2 vCPU-hours.", "Its runs, timed or not, include those on its pure end members."]}}